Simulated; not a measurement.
{"material": "TaIr on ZnO(0001)", "family": "contacts to zinc oxide and gallium oxide", "design": {"semiconductor": "ZnO", "face": "(0001)", "contact": "TaIr"}, "name": "TaIr on ZnO(0001)", "semiconductor": "ZnO", "semiconductor_face": "(0001)", "contact": "TaIr", "contact_structure": "relaxed from COD 1523600", "contact_space_group": "Pmma", "spin": "none, so any magnetic order is left out", "terminating_element": null, "segregated_element": null, "method": "Periodic cells of alternating semiconductor and contact, each with two interfaces and its own orientation of the contact, which takes the strain. The learned potential PET-MAD chose each cell's endings and arrangement. Our DFT code then relaxed all but the semiconductor's middle in r²SCAN (PAW, 480 eV). A barrier joins r²SCAN's Fermi level to the bulk's HSE06 band edges through the electrostatic potential in that middle, with spin–orbit coupling in the valence edge. It is the named face's, and the interface energy is the mean of that face's and the opposite one's. The interface energy is against the bulk semiconductor and the strained contact, whose strain energy is the learned potential's, at the chemical potentials given, which are in the middle of any range that is left free, and against the pure element for any added atoms. That with no reservoir has each cell at the potentials that favour it least, of those that the two crystals allow. A relaxation has settled once its forces are under 0.12 eV/Å and the next step promises under 0.03 eV, or once they are under 0.35 eV/Å and two steps have gained under 0.03 eV.", "check_against_measurements": {"summary": "This method failed its comparison with measurements on such contacts. Against published electron barriers of 28 contacts on ZnO and β-Ga₂O₃, it was 0.57 eV off (root mean square), and 0.28 eV too low on average. The difference between two contacts was 0.75 eV off, which is worse than the 0.25 eV of predicting none, as it makes barriers vary with the metal far more than measured ones do. Compounds and interface energies are unchecked. That comparison came before the search was made to favour stoichiometric faces, and a rerun of most of its cases was still worse than predicting none. The calculated gaps of ZnO and β-Ga₂O₃ are only 2.50 and 4.19 eV, against a measured 3.35 (as quoted in Allen's thesis, University of Canterbury, 2008) and 4.88 (as quoted by Mock et al., Physical Review B 96, 245205, 2017), so hole barriers are probably too low. So these values are this method's, and aren't known to be a real contact's.", "properties": {}}, "notes": ["with one cell, the barrier is that of the arrangement found, and another search could give a different one", "on this polar face the barrier is rough, as the potential's slope in the semiconductor's middle is followed in a straight line to the face", "every interface is clean and at 0 K; the search lets the outer 3 to 4 Å of each crystal mix, which for a reactive metal can take up most or all of the contact, as that may be only 11 Å thick", "the search is short and can miss the lowest arrangement, and the barriers have no image lowering or band bending", "the k-mesh is shifted to leave out the zone's centre, so states at a band's very edge aren't sampled; a negative barrier means that the Fermi level lies in the band, and its size is rough", "VASP supplied the band edges' small steps from the k-mesh to the true extrema, and the spin–orbit shift", "in choosing the cells, any more or less O than a stoichiometric face has was priced at whichever end of the semiconductor's range of chemical potentials favours it least", "the search could add or remove outer atoms, so the element that meets the contact needn't be the one that usually ends this face"], "caution": "Some of these results are doubtful; see the notes after them.", "electron_barrier_eV": 0.27, "hole_barrier_eV": 2.23, "hse06_band_gap_eV": 2.5, "interface_energy_J_per_m2": 1.1, "interface_energy_with_no_reservoir_J_per_m2": 1.77, "values_are": "means over the cells", "cells_without_a_result": 0, "barrier_standard_error_eV": 0.27, "barrier_standard_error_is": "from the 0.27 eV by which such a contact's cells usually scatter", "chemical_potentials_against_the_elements_eV": {"Zn": -1.64, "O": -1.64, "Ta": -0.64, "Ir": -0.64}, "cells": [{"contact_face": "(100)", "contact_strains_percent": [0.7, -2.0], "area_angstrom2": 27.3, "formula": "Ir18O27Ta19Zn26", "electron_barrier_eV": 0.27, "hole_barrier_eV": 2.23, "interface_energy_J_per_m2": 1.1, "rough_electron_barrier_at_the_opposite_face_eV": -0.27, "depth_of_the_deepest_atom_whose_bonding_differs_from_the_bulks_angstrom": 5.2, "k_mesh": [6, 6, 1], "largest_force_eV_per_angstrom": 0.11, "relaxation_settled": true, "thickest_mixed_layer_angstrom": 0.0, "contact_atoms": 37, "contact_atoms_over_3.6_angstrom_from_the_semiconductors": 28, "structure_from_the_learned_potential": {"lattice_angstrom": [[0.0, 5.61, 0.0], [-4.858, -2.805, 0.0], [-2.041, -4.537, 45.309]], "species": ["Ta", "Ta", "Ir", "Ir", "Ir", "Ir", "Ta", "Ta", "O", "O", "O", "Zn", "Zn", "Zn", "O", "O", "O", "Zn", "Zn", "Zn", "O", "O", "O", "Zn", "Zn", "Zn", "O", "O", "O", "Zn", "Zn", "Zn", "O", "O", "O", "Zn", "Zn", "Zn", "O", "O", "O", "Zn", "Zn", "Zn", "O", "O", "O", "Zn", "Zn", "Zn", "Zn", "O", "Zn", "O", "Zn", "O", "O", "Zn", "O", "Ta", "Zn", "O", "Ta", "Ta", "Ir", "Ir", "Ir", "Ir", "Ta", "Ta", "Ta", "Ta", "Ir", "Ir", "Ir", "Ir", "Ta", "Ta", "Ir", "Ir", "Ta", "Ta", "Ta", "Ta", "Ir", "Ir", "Ir", "Ir", "Ta", "Ta"], "cartesian_positions_angstrom": [[-2.081, 3.502, -15.321], [-4.513, 2.105, -15.31], [-2.048, 0.683, -15.054], [-4.517, -0.739, -15.049], [-3.28, 2.78, -13.141], [-0.84, 4.156, -13.14], [-3.272, -0.027, -12.774], [-0.834, 1.369, -12.429], [-3.251, -0.009, -10.744], [-1.45, 2.577, -10.711], [-0.112, 0.259, -10.704], [-1.549, 4.554, -10.307], [-3.306, 1.987, -10.308], [-4.724, -0.855, -9.739], [-1.624, 4.642, -8.29], [-3.267, 1.879, -8.29], [-4.839, -0.925, -7.878], [-0.022, 5.529, -7.504], [-1.699, 2.823, -7.504], [-3.142, 0.053, -7.497], [-3.215, 0.015, -5.545], [-0.005, -0.019, -5.548], [-1.638, 2.812, -5.548], [0.002, 1.871, -4.928], [-1.619, 4.67, -4.88], [-3.243, 1.873, -4.88], [0.0, 1.87, -2.929], [-1.619, 4.675, -2.929], [-3.239, 1.87, -2.929], [-3.239, 0.0, -2.296], [0.0, 0.0, -2.296], [-1.619, 2.805, -2.296], [-3.239, 0.0, -0.316], [0.0, 0.0, -0.316], [-1.619, 2.805, -0.316], [0.0, 1.87, 0.316], [-1.619, 4.675, 0.316], [-3.239, 1.87, 0.316], [0.0, 1.87, 2.296], [-1.619, 4.675, 2.296], [-3.239, 1.87, 2.296], [-3.239, 0.0, 2.929], [0.0, 0.0, 2.929], [-1.619, 2.805, 2.929], [-3.262, -0.001, 4.924], [0.025, -0.006, 4.903], [-1.63, 2.828, 4.919], [-0.044, 1.866, 5.509], [-1.608, 4.698, 5.64], [-3.211, 1.874, 5.54], [-3.098, -0.272, 7.7], [-4.871, -1.106, 7.539], [-0.225, 5.312, 7.734], [-3.259, 1.717, 7.599], [-1.61, 2.494, 8.419], [-1.725, -1.162, 8.832], [-1.2, 1.869, 10.345], [-2.214, -0.685, 10.606], [-0.694, 4.254, 11.69], [-4.797, -0.461, 11.659], [-2.74, 1.494, 11.695], [-3.574, -2.056, 11.726], [-0.919, 4.66, 13.606], [-3.4, -2.252, 13.815], [-1.01, 1.823, 13.907], [-3.393, 0.498, 14.004], [-2.394, -1.2, 16.109], [0.018, 0.208, 16.1], [0.004, 3.001, 16.214], [-2.415, 1.588, 16.31], [-3.357, -2.37, 18.483], [-0.915, -0.991, 18.493], [-0.897, 1.783, 18.531], [-3.333, 0.382, 18.522], [-2.444, -1.143, 20.836], [-0.015, 0.257, 20.838], [-2.452, 1.666, 20.82], [-0.019, 3.063, 20.839], [-1.543, 2.907, 23.134], [-3.971, 1.504, 23.135], [-3.959, -1.325, 23.169], [-1.532, 0.081, 23.162], [-2.445, 1.658, 25.446], [-0.018, 3.065, 25.451], [-2.435, -1.155, 25.478], [-0.008, 0.246, 25.478], [-0.831, 1.675, 27.764], [-3.256, 0.274, 27.764], [-3.241, -2.574, 27.779], [-0.809, -1.179, 27.802]]}, "structure_relaxed_in_r2scan": {"lattice_angstrom": [[0.0, 5.61, 0.0], [-4.858, -2.805, 0.0], [-2.005, -4.487, 45.283]], "species": ["Ta", "Ta", "Ir", "Ir", "Ir", "Ir", "Ta", "Ta", "O", "O", "O", "Zn", "Zn", "Zn", "O", "O", "O", "Zn", "Zn", "Zn", "O", "O", "O", "Zn", "Zn", "Zn", "O", "O", "O", "Zn", "Zn", "Zn", "O", "O", "O", "Zn", "Zn", "Zn", "O", "O", "O", "Zn", "Zn", "Zn", "O", "O", "O", "Zn", "Zn", "Zn", "Zn", "O", "Zn", "O", "Zn", "O", "O", "Zn", "O", "Ta", "Zn", "O", "Ta", "Ta", "Ir", "Ir", "Ir", "Ir", "Ta", "Ta", "Ta", "Ta", "Ir", "Ir", "Ir", "Ir", "Ta", "Ta", "Ir", "Ir", "Ta", "Ta", "Ta", "Ta", "Ir", "Ir", "Ir", "Ir", "Ta", "Ta"], "cartesian_positions_angstrom": [[-2.074, 3.371, -15.287], [-4.508, 1.988, -15.284], [-2.046, 0.564, -15.081], [-4.514, -0.845, -15.073], [-3.366, 2.818, -13.115], [-0.882, 4.129, -13.117], [-3.304, -0.033, -12.799], [-0.888, 1.391, -12.409], [-3.23, -0.0, -10.725], [-1.434, 2.606, -10.672], [-0.115, 0.282, -10.684], [-1.547, 4.58, -10.291], [-3.299, 1.995, -10.33], [-4.695, -0.833, -9.734], [-1.623, 4.659, -8.262], [-3.264, 1.889, -8.284], [-4.832, -0.912, -7.866], [-0.014, 5.548, -7.51], [-1.692, 2.83, -7.513], [-3.142, 0.071, -7.491], [-3.212, 0.021, -5.53], [-0.002, -0.013, -5.541], [-1.637, 2.817, -5.542], [0.004, 1.878, -4.934], [-1.614, 4.675, -4.885], [-3.24, 1.882, -4.883], [0.0, 1.87, -2.929], [-1.619, 4.675, -2.929], [-3.239, 1.87, -2.929], [-3.239, 0.0, -2.296], [0.0, 0.0, -2.296], [-1.619, 2.805, -2.296], [-3.239, 0.0, -0.316], [0.0, 0.0, -0.316], [-1.619, 2.805, -0.316], [0.0, 1.87, 0.316], [-1.619, 4.675, 0.316], [-3.239, 1.87, 0.316], [0.0, 1.87, 2.296], [-1.619, 4.675, 2.296], [-3.239, 1.87, 2.296], [-3.239, 0.0, 2.929], [0.0, 0.0, 2.929], [-1.619, 2.805, 2.929], [-3.271, 0.017, 4.917], [0.017, 0.013, 4.896], [-1.638, 2.84, 4.914], [-0.05, 1.879, 5.536], [-1.618, 4.704, 5.613], [-3.225, 1.893, 5.566], [-3.106, -0.228, 7.701], [-4.89, -1.067, 7.572], [-0.247, 5.357, 7.765], [-3.277, 1.761, 7.622], [-1.628, 2.555, 8.439], [-1.736, -1.114, 8.86], [-1.24, 1.995, 10.402], [-2.296, -0.61, 10.604], [-0.753, 4.396, 11.719], [-4.859, -0.323, 11.72], [-2.762, 1.535, 11.735], [-3.648, -1.917, 11.748], [-1.017, 4.824, 13.612], [-3.453, -2.159, 13.79], [-1.066, 1.985, 13.991], [-3.446, 0.605, 14.076], [-2.351, -1.298, 16.075], [0.053, 0.122, 16.055], [0.067, 2.89, 16.319], [-2.342, 1.442, 16.388], [-3.317, -2.449, 18.472], [-0.887, -1.046, 18.512], [-0.855, 1.704, 18.606], [-3.293, 0.298, 18.599], [-2.395, -1.238, 20.851], [0.034, 0.163, 20.848], [-2.416, 1.596, 20.876], [0.028, 2.972, 20.893], [-1.506, 2.835, 23.161], [-3.94, 1.433, 23.162], [-3.9, -1.419, 23.21], [-1.48, -0.002, 23.196], [-2.388, 1.557, 25.436], [0.039, 2.962, 25.439], [-2.374, -1.256, 25.504], [0.049, 0.144, 25.505], [-0.77, 1.568, 27.759], [-3.196, 0.169, 27.752], [-3.176, -2.68, 27.782], [-0.741, -1.288, 27.819]]}}], "notes_on_the_results": {"notes": ["at electron barriers under 0.37 eV the Fermi level is inside r²SCAN's own conduction band, whose electrons may hold the barrier up", "the search could add or remove atoms at the chemical potentials given, as if from a reservoir, and the interface energy includes what that gained; had the two crystals been their only source, with pure elements left over, the same cells would give 1.77 J/m², or less if those elements reacted in turn"]}, "run_times": ["structure search with the learned potential PET-MAD (90 atoms): 400 s on 16 vCPUs (Intel Xeon).", "r²SCAN relaxation in our DFT code (90 atoms): 1,025 s on 16 vCPUs (Intel Xeon).", "r²SCAN single point in our DFT code (90 atoms): 384 s on 16 vCPUs (AMD EPYC)."]}